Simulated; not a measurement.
{"formula": "Ca2AgTeO6", "space_group": "P1", "property": "band gap and magnetic moments under pressure", "method": {"name": "r²SCAN, from cells of slightly less and more volume with the shape and atoms relaxed, at 0 K", "program": "dft", "known_error": "In our tests of r²SCAN on nine mostly stiff crystals without moments, the gap's dE/d ln V was on average 1.0 eV from the measured one and its dE/dP 7 meV per GPa, though a soft crystal's error per GPa can be many times that, and those tests say nothing of a magnet's slopes."}, "notes": ["The slopes leave out spin–orbit coupling, which can change them.", "The remaining notes are on the crystal's structure and ground state.", "r²SCAN can choose the wrong magnetic order, or give one to a crystal that really has none."], "caution": "Some of these results are doubtful; see the notes after them.", "structure": {"cell": {"a": 5.469, "b": 5.573, "c": 5.79, "alpha": 117.88, "beta": 117.79, "gamma": 89.97}, "sites": [["Ag", "1a", 0, 0, 0], ["Ca", "1a", 0.2735, 0.8126, 0.5301], ["Ca", "1a", 0.7654, 0.3271, 0.5347], ["Te", "1a", 0.4916, 0.476, 0.9763], ["O", "1a", 0.1783, 0.2457, 0.5563], ["O", "1a", 0.241, 0.6949, 0.0698], ["O", "1a", 0.3713, 0.2124, 0.0624], ["O", "1a", 0.6222, 0.6932, 0.8528], ["O", "1a", 0.696, 0.2072, 0.8323], ["O", "1a", 0.8042, 0.6727, 0.39]], "relaxed_in": "r²SCAN", "starting_structure": "a calculated one from the Alexandria database"}, "values": {"gap_slope_with_pressure_meV_per_GPa": 4.5, "gap_slope_with_log_volume_eV": -0.41, "least_direct_gap_slope_with_log_volume_eV": -0.78, "log_moment_slope_with_log_volume": 0.22, "hydrostatic_bulk_modulus_GPa": 91.6}, "ground_state": {"method": "r²SCAN", "program": "dft", "energy_above_hull_meV_per_atom": 69, "band_gap_eV": 0.75, "band_gap_with_spin_orbit_eV": 0.73, "magnetic_order": "antiferromagnetic"}, "notes_on_the_results": {"notes": ["With 2% less and more volume (steps of 0.02 in ln V), and the shape and atoms relaxed, in the same magnetic order, the pressure changes by +1.88 and −1.79 GPa, which is a bulk modulus of 91.6 GPa. Each 1% of volume changes a by 0.08%, b by 0.44% and c by 0.18%, and the angles too.", "The r²SCAN gap changes by +7 meV when squeezed and by −9 meV when stretched, so dE/d ln V is −0.41 eV and dE/dP is 4.5 meV per GPa.", "The least direct gap changes by +15 meV when squeezed and by −16 meV when stretched, so its dE/d ln V is −0.78 eV and its dE/dP is 8.5 meV per GPa.", "The integral of the spin density's size, which is 0.10 μB per atom, changes by −0.47% when squeezed and by +0.42% when stretched, so d ln m/d ln V is 0.22.", "A slope of under 1 eV in the volume is within the method's error, so even its sign is unsure.", "The remaining notes are on the crystal's structure and ground state.", "Without a U, the gap in r²SCAN of a compound with moments on an open d shell can be several times too narrow."]}, "run_times": {"this_property": ["r²SCAN relaxation in a fixed cell, 11 runs (20 atoms, 168 k-points, spin-polarised): from 61 s to 95 s (both of those: 5 steps) on 16 vCPUs (AMD EPYC), summing to 14 min.", "r²SCAN single point with band energies, 3 runs (20 atoms, 168 k-points, bands at 99 k-points, spin-polarised): 53 to 69 s each on 16 vCPUs (AMD EPYC), summing to 3.1 min.", "Together these used 4.7 vCPU-hours."]}}